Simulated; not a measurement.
{"reaction": "SiMe3(NMe2) → SiMe3 + NMe2", "what": "Loss of NMe2 from (dimethylamino)trimethylsilane (DMATMS) as a radical, in the gas", "ligands": {"Me": "methyl", "NMe2": "dimethylamido"}, "about": "Each species is calculated as one uncharged molecule in vacuum, in its lowest form found, whatever its form in a real solid, liquid or vapour. Molecules are chosen to fill series, and some have never been made.", "series": ["Loss of NMe2 from MMe3(NMe2) as a radical, in the gas", "Loss of X from SiMe3X as a radical, in the gas", "Loss of NMe2 from Si(NMe2)Z3 as a radical, in the gas", "Loss of NMe2 from Si(NMe2)ₙMe₄₋ₙ as a radical, in the gas"], "method": {"program": "The DFT code, in Gaussian basis sets, with all electrons and scalar relativity (X2C).", "structures": "Shapes, conformers and spins were searched with the learned potential OrbMol-v2. The lowest few of each spin were then relaxed in PBE0-D3(BJ), which also gave the harmonic vibrations. That used x2c-TZVPPall on C and H, and the energies' basis on other atoms.", "energies": "Single points on those structures, each with a search for lower electronic states, in x2c-TZVPPall (quadruple zeta from K on) with added diffuse functions, and with no counterpoise correction. Open shells are unrestricted, and so is a singlet where that lowers it. Each species has the spin that is lowest in ωB97M-V, which is the main method. ωB97M(2) is a double hybrid.", "CCSD(T)": "On restricted Hartree–Fock orbitals, in x2c-TZVPPall, plus MP2's change on going to x2c-QZVPPall with added diffuse functions. Hf to Hg instead have cc-pwCVTZ-PP and cc-pwCVQZ-PP, with core potentials. The valence is correlated, with any shells just under it, and the rest is frozen. It isn't extrapolated to a complete basis.", "thermal_terms": "An ideal gas at 1 bar, of rigid rotors with PBE0-D3(BJ)'s unscaled harmonic vibrations. The entropy of modes under about 100 cm⁻¹ is damped by Grimme's formula. Only one conformer counts, so entropies and free energies of floppy molecules are rough. All the methods share these terms, and the spin–orbit shift.", "charges_and_bond_orders": "Intrinsic charges and spin populations come from the DFT code's own form of intrinsic atomic orbitals, and bond orders are Wiberg–Mayer indices in similar orbitals.", "spin_orbit_coupling": "Only degenerate radicals' first-order lowering is counted, from their PBE0 orbitals, or for a free atom from the DFT code's built-in PBE atom."}, "check_against_measurements": "This reaction counts as unchecked, as the check had too few cases like it. On 36 measured main-group bond enthalpies (nearly all to H, halogens or alkyls, and none of them to Ga or In), ωB97M-V is off by a mean of 10 kJ/mol (3.1%), and passes the marks that were set beforehand.", "check_of_the_search": "Of 139 random reactions that were searched again, with 2.5 times the effort and other random starts, 0 of 263 species and 2 of 32 saddles came out over 4 kJ/mol lower. The largest fall in a barrier was 41 kJ/mol (13%). The reaction enthalpies moved by a mean of 0.1 kJ/mol (0.04%). That leaves out 1 whose repeat hadn't ended.", "products_less_reactants": {"enthalpy_at_298_K_kJ_per_mol": {"ωB97M-V": 403.3, "PBE0-D3(BJ)": 374.0, "r²SCAN-D4": 360.4, "ωB97M(2)": 404.1, "CCSD(T)": 399.9}, "agreement": "The 5 values agree on its sign. They span 44 kJ/mol, or 11% of ωB97M-V's.", "its_parts_kJ_per_mol": {"ωB97M-V electronic energy": 417.2, "spin–orbit shift": 0.0, "PBE0-D3(BJ) zero-point energy": -16.8, "heating to 298 K": 2.9}, "PBE0-D3(BJ)_entropy_at_298_K_J_per_mol_K": 185, "ωB97M-V_Gibbs_energy_at_1_bar_kJ_per_mol": {"298 K": 348, "500 K": 310, "700 K": 273}, "D3(BJ)_dispersion's_part_of_PBE0's_value_kJ_per_mol": 15.6}, "the_broken_bond_in_PBE0-D3(BJ)": {"ligand": "NMe2", "distances_Å": {"Si–N": 1.735}, "bond_order": 0.84, "relaxed_force_constant_N_per_m": 375, "ligand's_intrinsic_charge_e": -0.37, "ligand's_Bader_charge_e": -0.79, "electronic_energy_to_part_the_unrelaxed_fragments_kJ_per_mol": 390, "their_relaxation_afterwards_kJ_per_mol": {"the rest": -1, "the ligand": -2}}, "ceilings_on_the_rate": {"method": "A rough ceiling, as no path was searched: the equilibrium constant, times the rate at which the two products would rejoin if every collision of hard spheres 5 Å across did so, and at most kT/h. A barrier to rejoining, a change of spin or the need to line up makes the real rate lower, perhaps by powers of ten. It's the forward rate alone, in the high-pressure limit, so a small molecule at a reactor's pressure can be far slower, and a surface far faster. The rates aren't checked against measurements, and an error of 10 kJ/mol changes one 8-fold at 300 °C. The methods share their entropies, whose error can be tenfold too, and isn't in the spread.", "200 °C": {"log10_of_the_rate_per_s": {"ωB97M-V": -24.9, "PBE0-D3(BJ)": -21.7, "r²SCAN-D4": -20.2, "ωB97M(2)": -25.0, "CCSD(T)": -24.6}, "spread_across_methods_in_powers_of_ten": 4.8, "in_ωB97M-V": {"set_by": "the products' parting", "ΔH_kJ_per_mol": 402, "log10_of_the_prefactor_of_exp(−ΔH/RT)_per_s": 19.5}}, "300 °C": {"log10_of_the_rate_per_s": {"ωB97M-V": -17.2, "PBE0-D3(BJ)": -14.5, "r²SCAN-D4": -13.3, "ωB97M(2)": -17.3, "CCSD(T)": -16.9}, "spread_across_methods_in_powers_of_ten": 4.0, "in_ωB97M-V": {"set_by": "the products' parting", "ΔH_kJ_per_mol": 401, "log10_of_the_prefactor_of_exp(−ΔH/RT)_per_s": 19.4}}, "400 °C": {"log10_of_the_rate_per_s": {"ωB97M-V": -11.8, "PBE0-D3(BJ)": -9.5, "r²SCAN-D4": -8.5, "ωB97M(2)": -11.8, "CCSD(T)": -11.5}, "spread_across_methods_in_powers_of_ten": 3.4, "in_ωB97M-V": {"set_by": "the products' parting", "ΔH_kJ_per_mol": 400, "log10_of_the_prefactor_of_exp(−ΔH/RT)_per_s": 19.3}}}, "species": [{"species": "SiMe3(NMe2)", "name": "(dimethylamino)trimethylsilane (DMATMS)", "formula": "C5H15NSi", "spin": "singlet", "starts_relaxed": {"by the learned potential": 24, "by DFT, until clearly higher": 1}, "in_PBE0-D3(BJ)": {"bonds_to_the_centre": [{"ligand": "Me", "count": 3, "distances_Å": {"Si–C": 1.871}, "bond_order": 0.88, "relaxed_force_constant_N_per_m": 285, "ligand's_intrinsic_charge_e": -0.3}, {"ligand": "NMe2", "count": 1, "distances_Å": {"Si–N": 1.735}, "bond_order": 0.84, "relaxed_force_constant_N_per_m": 375, "ligand's_intrinsic_charge_e": -0.37}], "angles_degrees": {"C–Si–C": [109, 110], "C–Si–N": [108, 113]}, "centre's_charge_e": {"intrinsic": 1.29, "Bader": 2.93}, "dipole_moment_D": 0.19, "highest_filled_level_eV": -6.03, "orbital_gap_eV": 5.78, "zero_point_energy_kJ_per_mol": 507.0, "entropy_at_298_K_J_per_mol_K": 431, "strongest_harmonic_infrared_bands_[cm⁻¹,km/mol]": [[854, 170], [870, 142], [1020, 134], [1271, 107], [2961, 193]], "atoms_Å": "Si 0.000 0.000 0.000; C 1.215 -1.249 -0.681; H 2.166 -0.756 -0.898; H 1.407 -2.047 0.040; H 0.869 -1.705 -1.610; C 0.744 0.875 1.477; H 1.713 1.300 1.202; H 0.903 0.184 2.307; H 0.120 1.698 1.832; C -0.365 1.272 -1.333; H -0.801 0.800 -2.217; H -1.072 2.025 -0.975; H 0.543 1.792 -1.649; C -2.029 -1.846 -0.319; N -1.422 -0.846 0.523; C -2.383 -0.205 1.385; H -1.278 -2.348 -0.930; H -2.792 -1.430 -0.996; H -2.522 -2.613 0.291; H -2.883 -0.947 2.020; H -3.170 0.328 0.828; H -1.895 0.514 2.045"}}, {"species": "SiMe3", "name": "trimethylsilicon", "formula": "C3H9Si", "spin": "doublet", "⟨S²⟩_in_ωB97M-V": 0.751, "starts_relaxed": {"by the learned potential": 16, "by DFT, until clearly higher": 1}, "in_PBE0-D3(BJ)": {"bonds_to_the_centre": [{"ligand": "Me", "count": 3, "distances_Å": {"Si–C": 1.879}, "bond_order": 0.93, "relaxed_force_constant_N_per_m": 273, "ligand's_intrinsic_charge_e": -0.28}], "angles_degrees": {"C–Si–C": [110]}, "centre's_charge_e": {"intrinsic": 0.85, "Bader": 2.1}, "centre's_intrinsic_spin_population": 0.89, "dipole_moment_D": 0.73, "highest_filled_level_eV": -5.2, "orbital_gap_eV": 3.71, "zero_point_energy_kJ_per_mol": 287.4, "entropy_at_298_K_J_per_mol_K": 337, "strongest_harmonic_infrared_bands_[cm⁻¹,km/mol]": [[725, 30], [860, 192], [1261, 46], [3029, 30], [3112, 22]], "atoms_Å": "Si 0.000 0.000 0.000; C 0.054 0.152 1.872; H -0.564 -0.611 2.349; H 1.072 0.048 2.250; H -0.323 1.133 2.182; C 1.090 1.308 -0.794; H 0.731 2.309 -0.529; H 1.080 1.225 -1.882; H 2.124 1.222 -0.457; C -1.767 0.159 -0.618; H -2.412 -0.603 -0.177; H -2.173 1.140 -0.350; H -1.819 0.059 -1.704"}}, {"species": "NMe2", "name": "dimethylaminyl radical", "formula": "C2H6N", "smiles": "C[N]C", "spin": "doublet", "⟨S²⟩_in_ωB97M-V": 0.754}], "run_times": ["search over shapes, conformers and spins, with the learned potential OrbMol-v2, 3 runs (9 to 22 atoms): 11 to 35 s each on 4 vCPUs (AMD EPYC).", "PBE0-D3(BJ) relaxations and vibrations, in the DFT code (22 atoms): 59 s on 8 vCPUs (AMD EPYC).", "single points in four functionals, with PBE0's charges and bond orders, in the DFT code (22 atoms): 65 s on 8 vCPUs (AMD EPYC).", "PBE0-D3(BJ) relaxations and vibrations, in the DFT code, 2 runs (9 to 13 atoms): 16 to 30 s each on 4 vCPUs (AMD EPYC).", "single points in four functionals, with PBE0's charges and bond orders, in the DFT code, 2 runs (9 to 13 atoms): 31 to 47 s each on 4 vCPUs (AMD EPYC).", "CCSD(T) in a triple-zeta basis, and MP2 in a quadruple-zeta one, in the DFT code, 2 runs (13 to 22 atoms): 43 to 221 s each on 16 vCPUs (AMD EPYC).", "CCSD(T) in a triple-zeta basis, and MP2 in a quadruple-zeta one, in the DFT code (9 atoms): 28 s on 8 vCPUs (AMD EPYC).", "PBE0-D3(BJ) single points of the two unrelaxed fragments, in the DFT code (13 atoms): 4 s on 4 vCPUs (AMD EPYC)."]}